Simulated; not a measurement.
{"formula": "Ac3PN5", "space_group": "I4/mcm", "property": "magnetic ground state among collinear orders", "method": {"name": "r²SCAN", "program": "dft", "known_error": "On metals with no moment on V to Ni or in an f shell in our tests, it told rightly whether a magnet has a net moment or is an antiferromagnet in 4 of 7, gave moments to 7 of 18 that have no magnetic order, and made weak magnets' moments several times too large."}, "notes": ["The moments are spins alone, and a site's is that within a sphere whose radius is about 0.4 of its atom's shortest bond.", "A label such as N1 counts that element's sites, in the structure's order.", "The values with spin–orbit coupling rest on a further run, with no atom moved and the spins started along c. All the others leave it out.", "r²SCAN can give a metal moments that are too large, or that the real one lacks, and can choose the wrong order."], "caution": "Some of these results are doubtful; see the notes after them.", "values": {"magnetic_order": "ferromagnetic", "kind_of_order_is_decided_in_this_method": true, "net_moment_μB_per_formula_unit": 1.0, "magnetisation_T": 0.081, "site_moments_μB": {"N1": 0.37, "N2": 0.11}, "spin_polarisation_at_fermi_level_percent": -87, "with_spin_orbit": {"sizes_of_spin_moments_μB": {"N": {"from": 0.1, "to": 0.36}}, "net_spin_moment_μB_per_formula_unit": 0.96}, "without_it_on_the_same_k_points": {"sizes_of_spin_moments_μB": {"N": {"from": 0.11, "to": 0.37}}, "net_spin_moment_μB_per_formula_unit": 1.0}, "list_of_orders": [{"order": "parallel spins", "energy_meV_per_magnetic_atom": 0}, {"order": "spins opposed in none of the N1–N1 pairs at 5.05 Å and half at 5.61 Å", "energy_meV_per_magnetic_atom": 12.8}, {"order": "spins opposed in none of the N1–N1 pairs at 5.05 Å and all at 5.61 Å", "energy_meV_per_magnetic_atom": 19.8}, {"order": "spins opposed in half of the N1–N1 pairs at 5.05 Å and none at 5.61 Å (0.2 μB on N)", "energy_meV_per_magnetic_atom": 31}]}, "structure": {"cell": {"a": 7.137, "c": 11.217}, "sites": [["Ac", "4a", 0, 0, 0.25], ["Ac", "8h", 0.1825, 0.6825, 0], ["P", "4b", 0, 0.5, 0.25], ["N", "4c", 0, 0, 0], ["N", "16l", 0.1289, 0.6289, 0.3413]], "relaxed_in": "r²SCAN", "starting_structure": "a calculated one from the Alexandria database"}, "ground_state": {"method": "r²SCAN", "program": "dft", "energy_above_hull_meV_per_atom": 0}, "notes_on_the_results": {"notes": ["By their coarse meshes of k-points, the list's energies can be several meV off.", "The polarisation is averaged over about 0.1 eV, and is negative since it favours the minority spin.", "This is the lowest state found from nine collinear starts. The list's distances and energies, per magnetic atom, are from rougher runs with fewer k-points, on the structure relaxed from parallel spins. With the two compared states relaxed and with the full k-points, the best other state of short period (spins opposed in none of the pairs at 5.05 Å and all at 5.61 Å) lies 18.4 meV per magnetic atom higher. An order that turns over less often, as with two layers up and two down, or unevenly, as with one spin in four, lies closer to parallel spins, at +11.7 meV per magnetic atom with the full k-points, but isn't counted as the best other state. The list leaves out further states, from +31 up. The atoms that count as magnetic here are 1/5 of the N.", "The majority spin has a gap of 2.42 eV, with the Fermi level within 0.05 eV of its lower edge."]}}